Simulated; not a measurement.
{"material": "Pd(111) on BaO(001) (rock salt structure)", "family": "metal films on oxides and halides", "design": {"metal": "Pd(111)", "substrate": "BaO(001)"}, "interface": "Pd(111) on BaO(001) (rock salt structure)", "metal_structure": "fcc", "model": "A clean film on a clean face, at 0 K. It is strained to a common cell with at least six of its atoms to a layer, and never to a smaller one or a multiple of that, even where the two lattices match, so it usually meets the face at many different sites. The work of adhesion is the work to part them, or twice the metal's surface energy if that is less. The contact angle follows from it by the Young–Dupré equation.", "method": "r²SCAN+rVV10 with PAW at 450 eV, in the DFT code. The learned potential PET-MAD searched for the face's reconstruction and the film's placing, and DFT relaxed the lowest that it found, with the ceramic's lower half held and the film's outer layers rigid. There is no dipole correction. Each material's crystal and surface energy, and an insulator's band edges, were calculated once beforehand, and aren't among this design's timed runs.", "check_against_measurements": {"summary": "The work of adhesion was compared with published wetting, mostly read at second hand (Harding 1970, Ogino 1973, Li 1992, Gladkikh 2015, and others). Nearly all is of liquid drops, whose works were divided by 0.78, the median ratio of the liquids' measured tensions to the calculated surface energies. On 46 pairs, changes were 0.73 J/m² off, against 0.84 for predicting none, but changes of substrate alone were no better than predicting none, and Fe, Co and Ni on silica came out about 1 J/m² too low. So the least change is supported only for a change of metal. A single contact angle, fitted to all pairs, does better, at 0.60. Pairs that reacted in the laboratory were left out, though some are allowed here, such as Ti on MgO. The angle was not scored, and the height and the barrier are unchecked. Three pairs that were found later, on Y₂O₃ and BaTiO₃, were missed by 0.4 to 0.6 J/m², and leave those figures nearly as they are. Only 16 of the listed crystals were compared, so the rest are unchecked, as are films of Sb, Bi and compounds.", "properties": {"work of adhesion": {"bar": "missed, with an error in a change of 0.73 J/m² where at most 0.45 was allowed, and 73% of signs right where 80% were needed", "least_change_taken_as_resolved": "0.8 J/m²"}}, "failed": {"a work of adhesion's change between two substrates": "an error in a change of 0.68 J/m², against a bar of 0.45 and 0.60 for predicting no change"}}, "work_of_adhesion_J_per_m2": 1.13, "work_to_part_J_per_m2": 1.13, "work_to_part_before_sides_relax_J_per_m2": 1.42, "work_to_part_by_PET_MAD_J_per_m2": 0.73, "contact_angle_degrees": 114, "metal_surface_energy_J_per_m2": 1.89, "ceramic_surface_energy_mean_of_both_faces_J_per_m2": 0.56, "first_layer_above_highest_ceramic_atom_angstrom": 2.42, "first_layer_to_nearest_ceramic_atom": {"Pd–Ba": {"least_angstrom": 2.93, "mean_angstrom": 3.23}, "Pd–O": {"least_angstrom": 2.12, "mean_angstrom": 3.23}}, "area_angstrom2": 106.6, "film_principal_strains": [0.013, 0.0026], "angle_as_laid_between_film_shortest_in_plane_bond_and_face_shortest_repeat_degrees": 15.3, "k_mesh": [5, 2, 1], "electron_barrier_with_HSE06_edges_eV": 1.95, "ceramic_HSE06_gap_on_its_mesh_eV": 3.27, "barrier_range_over_the_middle_atoms_eV": 1.03, "barrier_definition": "The bulk's HSE06 conduction edge, lined up on the electrostatic potential at the slab's middle atoms, less the slab's r²SCAN+rVV10 Fermi level. The range is the span of those atoms' line-ups. That span is between single sites of a thin, relaxed slab, and isn't the mean's error. In 101 test designs the innermost atoms alone moved the mean by at most about 0.25 eV.", "bulk_HSE06_and_r2SCAN_edges_seconds_on_16_CPUs": 16, "structure_relaxed_by_PET_MAD": {"cell_angstrom": [[3.902, 3.902, 0.0], [-15.607, 11.705, 0.0], [0.0, 0.0, 26.222]], "elements": ["Ba", "Ba", "Ba", "Ba", "Ba", "Ba", "Ba", "O", "O", "O", "O", "O", "O", "O", "Ba", "Ba", "Ba", "Ba", "Ba", "Ba", "Ba", "O", "O", "O", "O", "O", "O", "O", "Ba", "Ba", "Ba", "Ba", "Ba", "Ba", "Ba", "O", "O", "O", "O", "O", "O", "O", "Pd", "Pd", "Pd", "Pd", "Pd", "Pd", "Pd", "Pd", "Pd", "Pd", "Pd", "Pd", "Pd", "Pd", "Pd", "Pd", "Pd", "Pd", "Pd", "Pd", "Pd", "Pd", "Pd", "Pd", "Pd", "Pd", "Pd", "Pd", "Pd", "Pd", "Pd", "Pd", "Pd", "Pd", "Pd", "Pd", "Pd", "Pd", "Pd", "Pd", "Pd", "Pd", "Pd", "Pd", "Pd", "Pd", "Pd", "Pd", "Pd", "Pd", "Pd", "Pd", "Pd", "Pd", "Pd", "Pd", "Pd", "Pd", "Pd", "Pd", "Pd", "Pd", "Pd", "Pd"], "positions_angstrom": [[-9.756, 13.652, 5.5], [-5.854, 9.75, 5.5], [-9.756, 9.75, 5.5], [-1.952, 5.848, 5.5], [-5.854, 5.848, 5.5], [-13.657, 13.652, 5.5], [-1.952, 1.947, 5.5], [3.875, 3.886, 5.596], [-7.83, 11.689, 5.596], [-11.732, 11.689, 5.596], [-3.928, 7.787, 5.596], [-7.83, 7.787, 5.596], [-0.027, 3.886, 5.596], [-3.928, 3.886, 5.596], [-11.705, 11.705, 8.231], [-7.803, 7.803, 8.231], [-7.803, 11.705, 8.231], [-3.902, 3.902, 8.231], [-3.902, 7.803, 8.231], [0.0, 0.0, 8.231], [-0.0, 3.902, 8.231], [-9.754, 13.656, 8.231], [-5.852, 9.754, 8.231], [-9.754, 9.754, 8.231], [-1.951, 5.852, 8.231], [-5.852, 5.852, 8.231], [1.951, 1.951, 8.231], [-1.951, 1.951, 8.231], [-9.754, 13.652, 11.172], [-5.836, 9.735, 11.171], [-9.706, 9.698, 11.072], [-1.946, 5.845, 11.162], [-5.877, 5.869, 11.065], [1.856, 2.038, 11.147], [-1.873, 1.867, 11.125], [-15.558, 11.686, 10.816], [-7.731, 11.656, 10.774], [-11.538, 11.54, 11.582], [-3.906, 7.832, 10.773], [-7.779, 7.78, 11.552], [-0.006, 3.931, 10.814], [-4.018, 4.022, 11.537], [-5.785, 9.676, 14.13], [-3.852, 11.65, 13.618], [-6.55, 12.382, 13.996], [-9.201, 13.097, 14.097], [-4.587, 14.346, 13.997], [-7.362, 15.163, 13.613], [-9.976, 15.801, 14.048], [-12.607, 16.498, 14.038], [-15.291, 17.223, 14.029], [-11.908, 13.869, 14.048], [-10.695, 18.488, 14.06], [-13.331, 19.182, 14.03], [-15.945, 19.842, 13.582], [-3.102, 8.939, 13.986], [-14.08, 21.874, 14.1], [-1.143, 10.896, 13.986], [-4.653, 8.543, 16.286], [-2.757, 10.55, 16.166], [-5.391, 11.277, 16.232], [-8.07, 11.96, 16.282], [-3.486, 13.182, 16.233], [-6.173, 13.964, 16.175], [-8.797, 14.669, 16.236], [-11.493, 15.382, 16.286], [-14.187, 16.139, 16.28], [-6.877, 16.588, 16.236], [-9.557, 17.348, 16.281], [-12.251, 18.076, 16.28], [-14.951, 18.84, 16.198], [-17.58, 19.566, 16.223], [-12.967, 20.757, 16.294], [-15.675, 21.472, 16.225], [-3.549, 7.438, 18.476], [-1.598, 9.389, 18.476], [-4.28, 10.12, 18.476], [-6.963, 10.852, 18.476], [-2.33, 12.071, 18.476], [-5.012, 12.803, 18.476], [-7.694, 13.534, 18.476], [-10.377, 14.266, 18.476], [-13.059, 14.997, 18.476], [-5.744, 15.485, 18.476], [-8.426, 16.216, 18.476], [-11.108, 16.948, 18.476], [-13.791, 17.68, 18.476], [-16.473, 18.411, 18.476], [-11.84, 19.63, 18.476], [-14.522, 20.362, 18.476], [-5.825, 9.714, 20.722], [-3.874, 11.665, 20.722], [-6.556, 12.396, 20.722], [-9.239, 13.128, 20.722], [-4.606, 14.347, 20.722], [-7.288, 15.078, 20.722], [-9.97, 15.81, 20.722], [-12.653, 16.542, 20.722], [-15.335, 17.273, 20.722], [-11.921, 13.859, 20.722], [-10.702, 18.492, 20.722], [-13.384, 19.224, 20.722], [-16.067, 19.956, 20.722], [-3.142, 8.982, 20.722], [-14.116, 21.906, 20.722], [-1.192, 10.933, 20.722]]}, "structure_relaxed_by_DFT": {"cell_angstrom": [[3.902, 3.902, 0.0], [-15.607, 11.705, 0.0], [0.0, 0.0, 26.222]], "elements": ["Ba", "Ba", "Ba", "Ba", "Ba", "Ba", "Ba", "O", "O", "O", "O", "O", "O", "O", "Ba", "Ba", "Ba", "Ba", "Ba", "Ba", "Ba", "O", "O", "O", "O", "O", "O", "O", "Ba", "Ba", "Ba", "Ba", "Ba", "Ba", "Ba", "O", "O", "O", "O", "O", "O", "O", "Pd", "Pd", "Pd", "Pd", "Pd", "Pd", "Pd", "Pd", "Pd", "Pd", "Pd", "Pd", "Pd", "Pd", "Pd", "Pd", "Pd", "Pd", "Pd", "Pd", "Pd", "Pd", "Pd", "Pd", "Pd", "Pd", "Pd", "Pd", "Pd", "Pd", "Pd", "Pd", "Pd", "Pd", "Pd", "Pd", "Pd", "Pd", "Pd", "Pd", "Pd", "Pd", "Pd", "Pd", "Pd", "Pd", "Pd", "Pd", "Pd", "Pd", "Pd", "Pd", "Pd", "Pd", "Pd", "Pd", "Pd", "Pd", "Pd", "Pd", "Pd", "Pd", "Pd", "Pd"], "positions_angstrom": [[-9.756, 13.652, 5.5], [-5.854, 9.75, 5.5], [-9.756, 9.75, 5.5], [-1.952, 5.848, 5.5], [-5.854, 5.848, 5.5], [-13.657, 13.652, 5.5], [-1.952, 1.947, 5.5], [3.875, 3.886, 5.596], [-7.83, 11.689, 5.596], [-11.732, 11.689, 5.596], [-3.928, 7.787, 5.596], [-7.83, 7.787, 5.596], [-0.027, 3.886, 5.596], [-3.928, 3.886, 5.596], [-11.705, 11.705, 8.231], [-7.803, 7.803, 8.231], [-7.803, 11.705, 8.231], [-3.902, 3.902, 8.231], [-3.902, 7.803, 8.231], [0.0, 0.0, 8.231], [0.0, 3.902, 8.231], [-9.754, 13.656, 8.231], [-5.852, 9.754, 8.231], [-9.754, 9.754, 8.231], [-1.951, 5.852, 8.231], [-5.852, 5.852, 8.231], [1.951, 1.951, 8.231], [-1.951, 1.951, 8.231], [-9.757, 13.656, 11.056], [-5.854, 9.751, 11.057], [-9.718, 9.717, 11.014], [-1.942, 5.839, 11.057], [-5.878, 5.877, 11.012], [1.909, 1.983, 11.044], [-1.902, 1.893, 11.036], [-15.599, 11.689, 10.808], [-7.783, 11.669, 10.786], [-11.602, 11.597, 11.4], [-3.926, 7.81, 10.786], [-7.797, 7.791, 11.381], [-0.007, 3.9, 10.808], [-3.994, 3.986, 11.399], [-5.809, 9.703, 13.988], [-3.877, 11.673, 13.503], [-6.581, 12.396, 13.867], [-9.227, 13.119, 13.957], [-4.602, 14.376, 13.868], [-7.384, 15.179, 13.492], [-10.006, 15.817, 13.882], [-12.631, 16.521, 13.894], [-15.316, 17.24, 13.884], [-11.925, 13.898, 13.882], [-10.719, 18.511, 13.897], [-13.349, 19.207, 13.883], [-15.978, 19.869, 13.493], [-3.132, 8.954, 13.869], [-14.11, 21.903, 13.963], [-1.161, 10.927, 13.87], [-4.663, 8.554, 16.145], [-2.764, 10.556, 16.039], [-5.396, 11.286, 16.076], [-8.084, 11.976, 16.146], [-3.492, 13.188, 16.075], [-6.182, 13.975, 16.033], [-8.807, 14.682, 16.076], [-11.505, 15.396, 16.139], [-14.189, 16.141, 16.131], [-6.889, 16.599, 16.076], [-9.564, 17.357, 16.115], [-12.25, 18.081, 16.13], [-14.947, 18.838, 16.062], [-17.578, 19.568, 16.074], [-12.965, 20.757, 16.139], [-15.678, 21.467, 16.072], [-3.548, 7.44, 18.319], [-1.597, 9.391, 18.319], [-4.28, 10.122, 18.319], [-6.962, 10.854, 18.319], [-2.329, 12.073, 18.319], [-5.011, 12.804, 18.319], [-7.694, 13.536, 18.319], [-10.376, 14.268, 18.319], [-13.058, 14.999, 18.319], [-5.743, 15.487, 18.319], [-8.425, 16.218, 18.319], [-11.107, 16.95, 18.319], [-13.79, 17.682, 18.319], [-16.472, 18.413, 18.319], [-11.839, 19.632, 18.319], [-14.521, 20.364, 18.319], [-5.824, 9.716, 20.566], [-3.873, 11.666, 20.566], [-6.556, 12.398, 20.566], [-9.238, 13.13, 20.566], [-4.605, 14.349, 20.566], [-7.287, 15.08, 20.566], [-9.97, 15.812, 20.566], [-12.652, 16.544, 20.566], [-15.334, 17.275, 20.566], [-11.92, 13.861, 20.566], [-10.701, 18.494, 20.566], [-13.383, 19.226, 20.566], [-16.066, 19.958, 20.566], [-3.142, 8.984, 20.566], [-14.115, 21.908, 20.566], [-1.191, 10.935, 20.566]]}, "notes_on_the_results": {"warnings": ["The ceramic's highest atom, from which the height is taken, is one O that stands 0.45 Å higher than the top of the bare face. It needn't have risen alone."]}, "run_times": ["search of a film's placings with PET-MAD (106 atoms): 68 s on 16 vCPUs (Intel Xeon).", "r²SCAN+rVV10 relaxation of a slab, 5 runs (42 to 106 atoms): 49 to 436 s each on 16 vCPUs (AMD EPYC, Intel Xeon).", "r²SCAN+rVV10 levels of a slab (106 atoms): 133 s on 16 vCPUs (AMD EPYC)."]}